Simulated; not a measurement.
{"formula": "ZrTi5N6", "space_group": "C2/m", "property": "optical response and colour of a metal", "method": {"name": "r²SCAN", "program": "dft", "known_error": "In our tests on 21 metals, its reflectance near 633 nm missed the measured one by 4 percentage points in the median, but by 19 to 28 in copper, TiN and AuAl₂, and in an earlier test by 38 in VN."}, "notes": ["The spectrum is that of independent particles, without local fields or spin–orbit coupling. The free electrons' damping isn't calculated, but taken as 0.1 eV. The transitions between bands are smeared by 0.1 eV, and their lifetimes, which would smooth peaks and dips, are left out.", "A reflectance is a flat surface's at normal incidence, and the colour is that of its mirror reflection in daylight. They and ε are means over polarisations. The film is free-standing and has that mean ε, and the sunlight is AM1.5G. The sphere is far smaller than the wavelength, and a value for a range is a mean over photon energy. The dip is the lowest clear local minimum from 390 to 750 nm, and its place is only rough.", "The lowest plasmon is taken as the first energy at which ε₁ rises through zero with an ε₂ under 2, or under 5 if that zero is sharp. The strongest peak of energy loss can lie far higher."], "structure": {"cell": {"a": 5.267, "b": 9.135, "c": 5.263, "beta": 109.42}, "sites": [["Zr", "2a", 0, 0, 0], ["Ti", "2d", 0, 0.5, 0.5], ["Ti", "4g", 0, 0.3324, 0], ["Ti", "4h", 0, 0.1703, 0.5], ["N", "4i", 0.2573, 0, 0.7444], ["N", "8j", 0.2436, 0.3292, 0.7438]], "relaxed_in": "r²SCAN", "starting_structure": "a calculated one from the Alexandria database"}, "values": {"unscreened_plasma_energy_of_free_electrons_eV": 6.76, "least_unscreened_plasma_energy_over_polarisations_eV": 6.34, "polarisation_of_plasmon_and_onset": "none, as they are those of the mean ε", "lowest_plasmon_eV": 2.74, "interband_onset_eV": null, "width_of_clear_window_above_plasmon_eV": 0.0, "reflectance_percent": {"450 nm": 17, "550 nm": 73, "633 nm": 86, "650 nm": 87}, "permittivity_at_633_nm": {"ε1": -9.2, "ε2": 2.5}, "dip_in_reflectance": {"wavelength_nm": 420, "reflectance_percent": 10}, "interband_ε2": {"0.5 eV": 45, "0.75 eV": 13, "1 eV": 6.2, "1.25 eV": 3.9, "1.5 eV": 2.6, "2 eV": 1.9, "3 eV": 2.0, "5 eV": 6.5}, "plasmonic_quality_−ε1/ε2_at_633_nm": 3.7, "colour_CIELAB": {"L*": 88, "a*": -7, "b*": 53, "C*": 54}, "sunlight_absorbed_by_an_opaque_piece_percent": 23, "daylight_through_a_10_nm_film_percent": 71, "width_of_hyperbolic_range_eV": 0.0, "absorption_of_a_small_sphere_in_water_um2_per_um3": {"400 to 700 nm": 46, "700 to 1350 nm": 1.5}, "mean_interband_ε2_from_800_to_2500_nm": 10}, "ground_state": {"method": "r²SCAN", "program": "dft", "energy_above_hull_meV_per_atom": 39, "magnetic_order": "none"}, "notes_on_the_results": {"notes": ["The free electrons' plasma energy is 6.76 eV (7.0 at 26° from c, 6.9 at 46° from a and 6.3 along b). With the transitions between bands, the lowest plasmon lies at 2.74 eV, where the mean ε₁ rises through zero and ε₂, with the free electrons' part, is 1.8.", "Up to 8 eV, the mean ε₂ of the transitions between bands has a local peak of 9.1 at 5.6 eV. It is already over 1 at 0.3 eV, the lowest energy that is looked at, so no onset is given. It is over 1 at the plasmon, so no clear window, in which it would stay under 1, opens there.", "Between 0.5 and 5 eV, a small sphere of it in water absorbs with its most prominent peak at 2.41 eV, where its cross-section for each volume is 124 μm² per μm³ and ε is −3.3 + 1.9i. The sphere's plasmon needs ε₁ near −3.5 and a small ε₂."]}, "run_times": {"this_property": ["r²SCAN single point with independent-particle optics (12 atoms, 8×8×8 k-mesh, 71 empty bands): 34 min on 16 vCPUs (AMD EPYC)."]}}